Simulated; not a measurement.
{"formula": "Cs2Nd2PaSe6", "space_group": "C2/m", "property": "magnetic ground state among collinear orders", "method": {"name": "r²SCAN+rVV10", "program": "our DFT code", "known_error": "On compounds of Ce, Yb and the actinides in our tests, it told rightly whether a magnet has a net moment or is an antiferromagnet in 29 of 41, and gave moments to 30 of 43 that have no magnetic order. Its competing phases and elements may have used any of our builds. Put on one zero, their energies agreed within 0.13 meV per atom in nine of ten, but about one magnetic run in fifty ended in another state."}, "notes": ["The moments are spins alone, and a site's is that within a sphere whose radius is about 0.4 of its atom's shortest bond.", "The values with spin–orbit coupling rest on a further run, with no atom moved and the spins started along c. All the others leave it out. That run, and the one without it on the same k-points, are VASP's in r²SCAN, since our DFT code can't add it with our PAW files that hold 4f electrons in the core. VASP's hold them there too.", "Few compounds of Pa have been made, so a missing competing phase is likelier than usual.", "Nd is calculated as trivalent, with its 4f electrons held in the core, so their moment and levels are left out. Its PAW file is pslibrary's, regenerated with an added f projector that was set by agreement with VASP.", "A partly filled 5f shell has several states in r²SCAN, and a calculation can end in one that is up to 0.1 eV per atom above the lowest, with another gap and another ranking of the magnetic orders.", "The moments on protactinium are the spins alone, without the orbital moment, which opposes the spin and is usually as large or larger. The real moments on protactinium, and their order, may be quite different, or they may vanish.", "r²SCAN puts the filled 5f levels of protactinium too high and the empty ones too low, so the real gap may be much wider than r²SCAN's.", "The ground state's values with spin–orbit coupling are our DFT code's without it, plus the changes that VASP finds in r²SCAN, since our DFT code can't add it with our PAW files that hold 4f electrons in the core."], "caution": "Some of these results are doubtful; see the notes after them.", "structure": {"cell": {"a": 7.411, "b": 12.801, "c": 8.839, "beta": 106.58}, "sites": [["Cs", "4g", 0, 0.1697, 0], ["Nd", "4h", 0, 0.3336, 0.5], ["Pa", "2c", 0, 0, 0.5], ["Se", "4i", 0.2592, 0, 0.3126], ["Se", "8j", 0.2258, 0.1619, 0.6877]], "relaxed_in": "r²SCAN+rVV10", "starting_structure": "a calculated one from the Alexandria database"}, "values": {"magnetic_order_without_4f_moments": "ferromagnetic", "kind_of_order_is_decided_in_this_method": false, "net_moment_without_4f_moments_μB_per_formula_unit": 1.0, "magnetisation_without_4f_moments_T": 0.029, "site_moments_without_4f_moments_μB": {"Pa": 0.96}, "with_spin_orbit": {"sizes_of_spin_moments_without_4f_moments_μB": {"Pa": 0.93}, "net_spin_moment_without_4f_moments_μB_per_formula_unit": 0.95}, "without_it_on_the_same_k_points": {"sizes_of_spin_moments_without_4f_moments_μB": {"Pa": 0.97}, "net_spin_moment_without_4f_moments_μB_per_formula_unit": 1.0}, "list_of_orders": [{"order": "parallel spins", "energy_meV_per_magnetic_atom": 0}, {"order": "spins opposed in none of the Pa–Pa pairs at 7.40 Å and all at 8.84 Å", "energy_meV_per_magnetic_atom": 0.0}, {"order": "spins opposed in half of the Pa–Pa pairs at 7.40 Å and none at 8.84 Å", "energy_meV_per_magnetic_atom": 1.8}, {"order": "spins opposed in half of the Pa–Pa pairs at 7.40 Å and all at 8.84 Å", "energy_meV_per_magnetic_atom": 1.8}, {"order": "spins opposed in all of the Pa–Pa pairs at 7.40 Å and none at 8.84 Å", "energy_meV_per_magnetic_atom": 2.1}]}, "ground_state": {"method": "r²SCAN+rVV10", "program": "our DFT code", "energy_above_hull_meV_per_atom": 7}, "notes_on_the_results": {"notes": ["By their coarse meshes of k-points, the list's energies can be several meV off.", "The magnetic order is undecided, since the lowest states are too close to rank with confidence. One of them has opposed spins and no net moment, and the values are for another.", "This is the lowest state found from seven collinear starts. The list's distances and energies, per Pa, are from rougher runs with fewer k-points, on the structure relaxed from parallel spins. With the full k-points, and relaxed only where that promised a gain, the best other state lies within 0.1 meV per Pa of it. In the rougher runs, an opposed order at +2.1 meV per Pa has a gap in r²SCAN+rVV10 that is 0.05 eV wider than parallel spins'. The list leaves out further states, from +2.1 up."]}}